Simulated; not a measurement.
{"series": "Adatoms on Rh(111) with a quarter monolayer of Cl", "what_changes": "the adatom", "about": "These values are gathered from the members' own records, and the series may have further members that aren't given here. A pair of members is compared in the methods that have both. The methods disagree on it if two put it in opposite orders, each by more than any stated margin, and it's otherwise too close to tell if one is within that margin. Signs are counted likewise. A percentage is null where the mean size is within the margin. Agreement between methods doesn't show that they're right.", "quantities": [{"quantity": "barrier for hopping, in the easiest direction, in eV", "methods_and_checks": ["Plane-wave PAW in the DFT code. Sites and paths were searched on a learned potential that was corrected to each member's first method, and were converged in every semilocal one, while any hybrid's values are single points. A barrier for hopping is the highest saddle on the lowest route that was found from the adatom's lowest site to a copy of it, less that site's energy. On flat faces, mostly of metals, r²SCAN+rVV10's barriers have a median error of 26% against 87 measurements, which misses our mark of 20%. No strained, capped, alloyed or partly covered metal was among them."], "members": [{"member": "Co", "note": "Its own record lists a doubt.", "PBEsol": 0.358, "r²SCAN+rVV10": 0.342, "RPBE": 0.459}, {"member": "Rh", "note": "Its own record lists a doubt.", "PBEsol": 0.456, "r²SCAN+rVV10": 0.487, "RPBE": 0.483}], "agreement": {"margin": 0.02, "all methods": {"on_each_member's_sign": {"agree": 2, "disagree": 0}, "on_each_pair's_order": {"agree": 1, "disagree": 0}}, "r²SCAN+rVV10 against PBEsol": {"on_each_member's_sign": {"agree": 2, "disagree": 0}, "on_each_pair's_order": {"agree": 1, "disagree": 0}, "mean_difference": 0.0075, "mean_absolute_difference_as_percent_of_the_mean_size": 5.8, "mean_absolute_difference_in_changes_between_members_as_percent_of_their_mean_size": 48.0}, "RPBE against PBEsol": {"on_each_member's_sign": {"agree": 2, "disagree": 0}, "on_each_pair's_order": {"agree": 1, "disagree": 0}, "mean_difference": 0.064, "mean_absolute_difference_as_percent_of_the_mean_size": 15.7, "mean_absolute_difference_in_changes_between_members_as_percent_of_their_mean_size": 75.5}}}, {"quantity": "adsorption energy, in eV", "methods_and_checks": ["Plane-wave PAW in the DFT code. Sites and paths were searched on a learned potential that was corrected to each member's first method, and were converged in every semilocal one, while any hybrid's values are single points. An adsorption energy is from the clean slab and the free atom, and is negative where the atom binds. Against 26 measured adsorption energies of metal atoms, nearly all on metals, r²SCAN+rVV10's median error is 26% (0.53 eV; always guessing the measured median gives 15%), and it binds too strongly in 21. That misses our mark of 10%."], "members": [{"member": "Co", "note": "Its own record lists a doubt.", "PBEsol": -4.556, "r²SCAN+rVV10": -4.054, "RPBE": -3.582}, {"member": "Cu", "note": "Its own record lists a doubt, and the adatom is only metastable on the surface.", "PBEsol": -3.216, "r²SCAN+rVV10": -3.432, "RPBE": -2.627}, {"member": "Mo", "note": "Its own record lists a doubt, and the adatom is only metastable on the surface.", "PBEsol": -6.36, "r²SCAN+rVV10": -5.395}, {"member": "Ru", "note": "Its own record lists a doubt, and the adatom is only metastable on the surface.", "PBEsol": -5.727, "r²SCAN+rVV10": -4.799, "RPBE": -4.428}, {"member": "Rh", "note": "Its own record lists a doubt.", "PBEsol": -5.183, "r²SCAN+rVV10": -4.37, "RPBE": -3.872}, {"member": "W", "note": "Its own record lists a doubt, and the adatom is only metastable on the surface. A rearranged structure has an adsorption energy of -8.19 eV in PBEsol.", "PBEsol": -6.218, "r²SCAN+rVV10": -5.415, "RPBE": -5.055}], "agreement": {"margin": 0.02, "all methods": {"on_each_member's_sign": {"agree": 6, "disagree": 0}, "on_each_pair's_order": {"agree": 14, "disagree": 0, "too_close_to_tell": 1}}, "r²SCAN+rVV10 against PBEsol": {"on_each_member's_sign": {"agree": 6, "disagree": 0}, "on_each_pair's_order": {"agree": 14, "disagree": 0, "too_close_to_tell": 1}, "mean_difference": 0.633, "mean_absolute_difference_as_percent_of_the_mean_size": 13.5, "mean_absolute_difference_in_changes_between_members_as_percent_of_their_mean_size": 33.8}, "RPBE against PBEsol": {"on_each_member's_sign": {"agree": 5, "disagree": 0}, "on_each_pair's_order": {"agree": 10, "disagree": 0}, "mean_difference": 1.07, "mean_absolute_difference_as_percent_of_the_mean_size": 21.4, "mean_absolute_difference_in_changes_between_members_as_percent_of_their_mean_size": 24.7}}}]}